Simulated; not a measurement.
{"film": "amorphous In–Ga–Zn oxide (In:Ga:Zn = 1:3:6)", "defect": "an oxygen vacancy", "method": "Plane-wave PAW DFT in VASP 6.6.1, with the potentials In_d, Ga_d_GW, Zn, O and H, at 450 eV, in a periodic amorphous cell of about 72 metal atoms, made self-consistent at the one k-point (¼, ¼, ¼). Each run begins with a rough one in PBEsol, which in a charged cell gives a BRMIX warning, as it starts from neutral atoms. Every run is a single point at a structure that r²SCAN relaxed in our DFT code, in a cell that a learned potential had quenched. A defect's structure is a minimum from a search about one site. It needn't be the lowest there, nor its charge the stable one. The cell has one defect for about 100 O, and a uniform background cancels any charge. Its O are matched to the perfect film's by the least movement, which also names any vacant site, and a distance from the defect is from the nearest of that site and its H. The O K edge is the absorption of X-rays by one O's 1s electron, in the dipole approximation, as the mean of three polarisations. The cell is made self-consistent, without spin, with a whole 1s electron or half of one taken from that O and from the cell, in the meta-GGA r²SCAN or LAK. With that density held, the empty levels are found at four special k-points. A line's energy is its level, plus the cost in total energy of the whole hole in the same functional, plus one constant for each method, which puts crystalline ZnO's highest peak at 537.6 eV, the median of seven published spectra, which span 1.1 eV. Lines are Gaussians, 1 eV wide at half height, and there are no vibrations or excitations of a second electron. Everything is for 528 to 548 eV. The edge is where the cross-section first reaches 0.25 Mb, the mean energy is weighted by it, and a peak is a maximum that stands out by 3% of the highest. An initial-state shift is the depth of r²SCAN's 1s level with no hole, less the mean in the perfect cell. For that, the levels of the half of the atoms that lie furthest from the defect are aligned with the perfect cell's. The O is the hydroxyl's, or at a vacancy the one within 4 Å whose level the vacancy changes most, up or down. It's compared with the O at the same site of the perfect film. A film's spectrum would be the mean over all its O. In, Ga and Zn count as bonded to O within 2.65, 2.35 and 2.5 Å, and to H within 2.45, 2.2 and 2.25, and H to O within 1.3.", "film's_making": "The film is modelled by 8 cubic, periodic and stoichiometric cells of 154 atoms, with no surface and no hydrogen of their own. A learned potential cooled each from a melt, at 10 K/ps from 1,900 to 700 K, at no pressure. r²SCAN relaxed the cells to zero pressure, though a cube keeps a shear stress of about 1 GPa, and aged them: it put a vacancy (neutral, and +2) or a proton at each O, or a hydride beside each metal atom, relaxed, undid that and relaxed again, and kept any form that was over 0.04 eV lower with no O–O or metal–metal bond. A wider search can still find lower ones. A sputtered or ALD film isn't made so, and its structure may differ.", "known_errors": "At three sites in r²SCAN with a whole hole, a 3×3×3 mesh in place of the four k-points changed the cross-section by 1% on average, and moved the edge and peaks by at most 0.1 eV, though a faint peak can come or go. No larger cell was tried, and no second code has repeated a spectrum.", "lab_check": "Six measured peaks of crystalline β-Ga₂O₃, In₂O₃ and Mg(OH)₂ were compared with our nearest ones. On the scale that we had fixed beforehand, from the highest peaks of ZnO and MgO, r²SCAN's with a whole hole were 1.0 eV off on average, or 30% of the peaks' spacing, which misses our bar of 15%. That matched different peaks of MgO, so after seeing the spectra we set the scale here on ZnO alone. On it the miss is 0.5 eV (15%) with a whole hole in either functional, which is no fresh test. Half a hole does as well on the oxides, but gives no separate first peak in the hydroxide. The heights weren't checked, and we found no measured spectrum of a film like these or of a defect.", "series": "O K edges: oxygen vacancies in amorphous In–Ga–Zn oxide (In:Ga:Zn = 1:3:6)", "cell": {"name": "cell 8, site 110", "atoms_with_no_defect": "In7 Ga21 Zn42 O84", "side_Å": 12.48, "film's_density_g/cm³": 5.44}, "charge": "0", "metals_about_the_vacant_site_in_the_perfect_film": "GaZn3", "atoms_within_4_Å_of_the_defect_or_described_below,_by_their_numbers_in_this_cell,_xyz_in_Å": "the vacant site: 0.00 0.00 0.00; Zn 64: -0.45 -1.34 -0.07; Ga 27: 0.89 0.54 -1.16; Zn 54: 1.25 -0.11 2.01; Zn 49: -2.50 0.53 0.22; O 80: 0.39 -1.91 1.73; O 104: -2.16 -1.17 1.03; O 73: 0.88 1.77 2.12; O 152: 1.93 2.07 -0.69; O 122: 2.32 -0.58 -1.78; O 143: 2.90 -0.31 1.00; O 118: 0.32 1.18 -2.84; Zn 37: 2.74 -1.81 -0.40; O 130: -0.75 -2.96 -1.30; Ga 8: -0.52 2.82 1.71; O 89: -2.25 2.12 1.44; O 87: -2.62 1.81 -1.32; Zn 28: -1.64 1.06 -2.91; In 6: -1.18 -1.70 3.10; O 145: -0.33 3.75 0.13; O 147: -2.07 -0.79 -3.13; Zn 57: 3.60 1.36 0.08", "about_this_form": ["The film doesn't go back once this defect is undone, so its changes include a lasting rearrangement."], "O": "atom 104", "is": "the most changed O within 4 Å", "neighbours_(and_how_many_O_each_metal_has)": "Zn at 1.92 Å (3 O), Zn at 1.96 Å (4 O), Zn at 2.03 Å (3 O), In at 2.35 Å (5 O)", "from_the_defect_Å": 2.66, "in_the_perfect_film": "Zn at 1.94 Å (4 O), Zn at 1.96 Å (4 O), Zn at 1.97 Å (4 O), In at 2.36 Å (6 O)", "moved_from_there_Å": 0.15, "initial-state_shift_in_r²SCAN_eV": 0.05, "of_which_the_change_from_the_perfect_film_eV": 0.34, "absorption_in_the_perfect_film": {"cross-section_in_Mb_at_every_0.5_eV_from_528_eV": {"r²SCAN, whole hole": "0.00 0.00 0.00 0.00 0.00 0.01 0.05 0.13 0.28 0.49 0.73 0.97 1.05 0.99 1.06 1.07 0.86 0.66 0.55 0.55 0.61 0.66 0.65 0.59 0.49 0.41 0.36 0.34 0.35 0.39 0.39 0.41 0.50 0.56 0.51 0.44 0.38 0.33 0.33 0.35 0.36", "r²SCAN, half a hole": "0.00 0.00 0.00 0.00 0.01 0.04 0.10 0.18 0.29 0.44 0.64 0.88 0.93 1.01 1.22 1.26 1.06 0.80 0.70 0.74 0.84 0.88 0.82 0.73 0.62 0.51 0.43 0.42 0.45 0.46 0.46 0.53 0.64 0.63 0.57 0.50 0.42 0.40 0.41 0.40 0.38", "LAK, whole hole": "0.00 0.00 0.00 0.00 0.00 0.02 0.06 0.17 0.34 0.56 0.81 1.00 1.04 1.00 1.03 0.96 0.75 0.59 0.52 0.55 0.60 0.62 0.61 0.56 0.48 0.39 0.33 0.32 0.35 0.38 0.40 0.43 0.51 0.54 0.47 0.41 0.35 0.32 0.32 0.34 0.35"}, "peaks_in_eV_(and_Mb)": {"r²SCAN, whole hole": "533.9 (1.05), 535.3 (1.09), 538.6 (0.67), 544.5 (0.56)", "r²SCAN, half a hole": "535.3 (1.28), 538.4 (0.88), 544.2 (0.65)", "LAK, whole hole": "533.8 (1.05), 535.0 (1.03), 538.4 (0.62), 544.4 (0.54)"}, "edge_eV": {"r²SCAN, whole hole": 531.91, "r²SCAN, half a hole": 531.82, "LAK, whole hole": 531.77}, "mean_energy_eV": {"r²SCAN, whole hole": 538.55, "r²SCAN, half a hole": 538.77, "LAK, whole hole": 538.44}}, "absorption_with_the_defect": {"cross-section_in_Mb_at_every_0.5_eV_from_528_eV": {"r²SCAN, whole hole": "0.00 0.00 0.00 0.00 0.00 0.01 0.06 0.19 0.48 0.76 0.79 0.81 0.92 0.97 0.87 0.78 0.71 0.63 0.60 0.69 0.79 0.74 0.66 0.59 0.48 0.39 0.35 0.35 0.37 0.39 0.39 0.42 0.47 0.48 0.42 0.35 0.35 0.37 0.37 0.37 0.36", "r²SCAN, half a hole": "0.00 0.00 0.00 0.00 0.02 0.05 0.13 0.27 0.53 0.70 0.77 0.84 0.93 0.99 0.96 0.95 0.88 0.76 0.75 0.87 0.95 0.94 0.87 0.72 0.58 0.49 0.44 0.45 0.46 0.46 0.48 0.54 0.59 0.54 0.45 0.43 0.43 0.43 0.42 0.41 0.40", "LAK, whole hole": "0.00 0.00 0.00 0.00 0.00 0.02 0.08 0.25 0.56 0.78 0.78 0.86 0.98 0.90 0.75 0.71 0.68 0.60 0.60 0.70 0.76 0.68 0.62 0.57 0.46 0.36 0.32 0.33 0.36 0.38 0.39 0.42 0.46 0.46 0.40 0.34 0.35 0.36 0.36 0.36 0.35"}, "peaks_in_eV_(and_Mb)": {"r²SCAN, whole hole": "534.4 (0.98), 538.1 (0.79), 544.3 (0.48)", "r²SCAN, half a hole": "534.4 (0.99), 538.1 (0.95), 544.0 (0.59)", "LAK, whole hole": "534.1 (0.98), 537.9 (0.76), 544.2 (0.47)"}, "edge_eV": {"r²SCAN, whole hole": 531.62, "r²SCAN, half a hole": 531.44, "LAK, whole hole": 531.5}, "mean_energy_eV": {"r²SCAN, whole hole": 538.45, "r²SCAN, half a hole": 538.59, "LAK, whole hole": 538.36}}, "change_from_the_perfect_film_eV": {"edge": {"r²SCAN, whole hole": -0.29, "r²SCAN, half a hole": -0.38, "LAK, whole hole": -0.27}, "mean energy": {"r²SCAN, whole hole": -0.1, "r²SCAN, half a hole": -0.18, "LAK, whole hole": -0.07}}, "run_times": ["r²SCAN ground state, with core levels and field gradients, in VASP, 2 runs (153 to 154 atoms): 391 to 494 s each on 16 vCPUs (AMD EPYC, Intel Xeon).", "r²SCAN single point with a core hole, and its absorption at that density, in VASP, 2 runs (153 to 154 atoms): 1,303 to 2,416 s each on 16 vCPUs (AMD EPYC).", "r²SCAN single point with half a core hole, and its absorption at that density, in VASP, 2 runs (153 to 154 atoms): 1,329 to 1,524 s each on 16 vCPUs (Intel Xeon).", "LAK single point with a core hole, and its absorption at that density, in VASP, 2 runs (153 to 154 atoms): 1,536 to 2,323 s each on 16 vCPUs (AMD EPYC).", "LAK ground state, with core levels and field gradients, in VASP, 2 runs (153 to 154 atoms): 692 to 735 s each on 16 vCPUs (AMD EPYC)."]}